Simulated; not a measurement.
{"formula": "TlBeMnS3", "space_group": "Cmcm", "property": "band gap", "method": {"name": "HSE06, without phonons or spin–orbit coupling, but for the values that name the coupling", "program": "dft", "known_error": "In our tests on 44 magnetic insulators of 3d metals, HSE06 missed the measured gap, mostly an edge of absorption, by 0.7 eV on average, and was usually too wide."}, "notes": ["Whether the gap is direct is judged in the zone of the magnetic cell, which is twice as large as the crystal's primitive cell and folds its bands.", "HSE06 can hold up moments and open a false gap in a compound that is really a metal, as many with one d electron or a mixed valence are.", "That is with the moments along c, and is only an estimate, since a magnet's band edges may be other states in the two methods.", "The remaining notes are on the crystal's structure and ground state.", "r²SCAN can choose the wrong magnetic order, or give one to a crystal that really has none."], "caution": "The crystal's structure or ground state is in some doubt; see the notes after the results.", "structure": {"cell": {"a": 3.489, "b": 14.063, "c": 10.013}, "sites": [["Tl", "4c", 0, 0.2577, 0.25], ["Be", "4c", 0, 0.5251, 0.25], ["Mn", "4a", 0, 0, 0], ["S", "4c", 0, 0.9397, 0.25], ["S", "8f", 0, 0.3952, 0.5695]], "relaxed_in": "r²SCAN", "starting_structure": "a calculated one from the Open Quantum Materials Database"}, "values": {"band_gap_eV": 0.74, "gap_type": "indirect", "least_direct_gap_eV": 1.17, "band_gap_with_spin_orbit_eV": 0.69}, "ground_state": {"method": "r²SCAN", "program": "dft", "energy_above_hull_meV_per_atom": 28, "band_gap_eV": 0.45, "band_gap_with_spin_orbit_eV": 0.4, "magnetic_order": "antiferromagnetic"}, "notes_on_the_results": {"notes": ["The gap with spin–orbit coupling is HSE06's, less the 0.05 eV that the coupling takes from the gap in r²SCAN on this structure.", "The coupling changes the ground state's gap by at most a third, and on average narrows its direct gaps by under a third of the least one, so the bands are taken not to be inverted by it.", "The remaining notes are on the crystal's structure and ground state.", "Against the structure on which the magnetic orders were first compared, the lowest one's relaxation strains the crystal by up to 3.7% and shifts atoms by up to 0.15 Å."]}, "run_times": {"this_property": ["HSE06 single point with band energies, 2 runs (24 atoms, 12 k-points, bands at 6 k-points, spin-polarised): 55 to 81 s each on 16 vCPUs (Intel Xeon).", "PBEsol+U single point, 2 runs (24 atoms, 6 k-points, spin-polarised): 12 to 13 s each on 4 vCPUs (Intel Xeon).", "PBEsol+U search for the lowest filling of the orbitals (24 atoms, 6 k-points, spin-polarised, light settings): 17 s on 4 vCPUs (Intel Xeon).", "Together these used 39 vCPU-minutes."]}}